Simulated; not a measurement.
{"formula": "Li2Mn3AlO8", "space_group": "C2/m", "property": "refractive index and optical absorption", "method": {"name": "r²SCAN+U by independent particles, moved to HSE06's gap, without excitons, local fields, phonons or spin–orbit coupling", "program": "dft", "known_error": "We have no test on magnets, and in our tests on 54 other crystals with direct gaps over 1.2 eV, it missed the refractive index measured below the gap by 3% on average."}, "notes": ["The onsets share the error of HSE06's gap. In our tests on 44 magnetic insulators of 3d metals, HSE06 missed the measured gap, mostly an edge of absorption, by 0.7 eV on average, and was usually too wide.", "The remaining notes are on the crystal's structure and ground state.", "In our tests on oxides, the gap in r²SCAN with a U missed measured ones by 0.5 eV on average, and was about as often too wide as too narrow.", "r²SCAN+U can choose the wrong magnetic order, or give one to a crystal that really has none.", "With a U, an order of the d orbitals can distort a crystal far more than it really does."], "caution": "Some of these results are doubtful; see the notes after them.", "values": {"refractive_index_at_long_wavelengths": 2.15, "electronic_permittivity": 4.63, "refractive_index_at_589_nm": 2.25, "refractive_index_at_589_nm_by_polarisation": {"at 15° from a": 2.16, "at 48° from c": 2.26, "along b": 2.33}, "birefringence_at_long_wavelengths": 0.15, "birefringence_at_589_nm": 0.176, "abbe_number": null, "onset_of_direct_absorption_at_1_per_μm_eV": 2.69, "onset_above_band_gap_eV": 0.4, "onset_of_direct_absorption_at_10_per_μm_eV": 4.34, "direct_absorption_at_589_nm_per_μm": 0, "efficiency_of_an_ideal_solar_cell_0.5_μm_thick_by_direct_absorption_percent": 7.1}, "structure": {"cell": {"a": 9.892, "b": 5.705, "c": 5.7, "beta": 122.37}, "sites": [["Li", "4i", 0.3875, 0, 0.1317], ["Mn", "2a", 0, 0, 0], ["Mn", "4f", 0.25, 0.25, 0.5], ["Al", "2c", 0, 0, 0.5], ["O", "4i", 0.231, 0, 0.7083], ["O", "4i", 0.2599, 0, 0.2919], ["O", "8j", 0.0214, 0.2232, 0.2736]], "relaxed_in": "r²SCAN+U (U = 1.7 eV on Mn)", "starting_structure": "a calculated one, made by putting other elements into a structure from the Materials Project or the Crystallography Open Database and relaxing it with the learned potential PET-OMat"}, "ground_state": {"method": "r²SCAN+U", "program": "dft", "energy_above_hull_meV_per_atom": 1, "magnetic_order": "antiferromagnetic", "kind_of_order_is_decided_in_this_method": false}, "notes_on_the_results": {"notes": ["Every transition is moved up by 1.27 eV, which makes the least direct gap 2.54 eV, as in HSE06. The band gap in HSE06 is 2.29 eV, and without phonons nothing is absorbed between the two.", "The transition across r²SCAN+U's least direct gap is forbidden or nearly so: its Kane energy 2|p|²/m is under 0.01 eV. The first transition at that point whose mean Kane energy is 1 eV or more lies 2.91 eV higher.", "Some polarisation reaches 1 per μm at 2.66 eV, but from 3.80 to 4.08 eV none does, and only at 4.29 eV do they all. The first polarisation lies at 52° from c and the last along b, 90° apart. In between, the strongest absorption falls back to 0.40 per μm, at 4.04 eV.", "Up to 10 eV, the mean ε₂, smoothed by 0.1 eV, has peaks of 0.54 at 3.4 eV and 7.3 at 5.4 eV.", "The mean index rises by 0.1049 from 656 to 486 nm, for an Abbe number of 11.9, which doesn't count, since the crystal absorbs at or near those wavelengths.", "Sunlight (AM1.5G) offers 9.1 mA/cm² above the band gap of 2.29 eV, of which a film 500 nm thick on a mirror, with no reflection at its front, absorbs 3.9 by direct transitions. With only the radiative loss of a perfect absorber with that gap, a film's efficiency would be 7.1%. That is as uncertain as the absorption near the edge.", "The shift exceeds the gap that it corrects, so the strength of the absorption near the edge is uncertain. Where that absorption is strong, the index is uncertain too, even at long wavelengths. In a magnet one shift for all transitions is crude, and those within an ion's own shell, which colour many such crystals, are missing.", "A weaker band lies below the main absorption, and the onset at 1 per μm may be either's.", "The remaining notes are on the crystal's structure and ground state.", "The crystal's relaxation began in space group R-3m with 14 atoms in the primitive cell, and didn't keep that symmetry.", "The magnetic order is undecided, since the lowest states are too close to rank with confidence.", "The gap depends on the order: in r²SCAN+U and on the same k-points, another state, with a net moment of 10.0 μB per formula unit, has a gap that is 0.43 eV narrower."]}, "run_times": {"this_property": ["HSE06 single point with band energies (28 atoms, 30 k-points, bands at 5 k-points, spin-polarised): 40 s on 16 vCPUs (AMD EPYC).", "r²SCAN+U single point with independent-particle optics (28 atoms, 160 k-points, 80-point k-mesh for the optics, 199 bands, k·p interpolation between the k-points, spin-polarised): 87 s on 16 vCPUs (Intel Xeon).", "r²SCAN+U single point with independent-particle optics (28 atoms, 160 k-points, 1 k-point for the optics, 64 empty bands, spin-polarised): 85 s on 16 vCPUs (Intel Xeon).", "Together these used 57 vCPU-minutes."]}}